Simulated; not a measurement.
{"formula": "CsHf2(PO4)3", "space_group": "R-3c", "property": "infrared spectrum", "method": {"name": "r²SCAN, from the harmonic vibrations at Γ and the Born charges", "program": "dft", "known_error": "In our tests of r²SCAN on 200 measured infrared and Raman lines of 41 crystals, half of the frequencies were within 1.6% and nine in ten within 7%, soft ones worst, but no intensity was compared with a measurement."}, "notes": ["By symmetry, the optical modes are 8A1g + 17Eg, seen in Raman spectra alone; 9A2u + 18Eu, seen in infrared spectra alone; and 9A1u + 9A2g, seen in neither.", "Only a few kinds of bond are examined in naming a mode's motion, so it may also stretch others.", "The lines are at their harmonic, transverse frequencies. Stability away from Γ wasn't calculated. Intensities are areas, averaged over directions and for a mole of the formula as it's written. A relative one has the largest as 100, and is null where symmetry forbids the line. Brackets give the direction of the field that is absorbed. Only the main shares of the kinetic energy are given.", "The values leave out spin–orbit coupling.", "The remaining notes are on the crystal's structure and ground state.", "The gap in r²SCAN is typically 20 to 30% too narrow, by our tests."], "values": {"infrared_active_lines": 27, "strongest_line_cm-1": 1004, "its_intensity_km_per_mol": 8640, "total_intensity_km_per_mol": 19463, "highest_polar_longitudinal_frequency_cm-1": 1210, "lines": [{"frequency_cm-1": 47, "symmetry": "Eu (⊥ c)", "relative_intensity": 0, "raman_active": false, "kinetic_energy": "Cs 96%"}, {"frequency_cm-1": 55, "symmetry": "Eu (⊥ c)", "relative_intensity": 0, "raman_active": false, "kinetic_energy": "Cs 83%"}, {"frequency_cm-1": 65, "symmetry": "A2g", "relative_intensity": null, "raman_active": false, "kinetic_energy": "O 85%", "motion": "turns PO₄ groups"}, {"frequency_cm-1": 98, "symmetry": "A1u", "relative_intensity": null, "raman_active": false, "kinetic_energy": "Cs 91%"}, {"frequency_cm-1": 105, "symmetry": "Eg", "relative_intensity": null, "raman_active": true, "kinetic_energy": "O 49%, Hf 47%"}, {"frequency_cm-1": 107, "symmetry": "A1g", "relative_intensity": null, "raman_active": true, "kinetic_energy": "Hf 78%, O 16%"}, {"frequency_cm-1": 110, "symmetry": "Eg", "relative_intensity": null, "raman_active": true, "kinetic_energy": "O 48%, Hf 37%"}, {"frequency_cm-1": 111, "symmetry": "A2u (∥ c)", "relative_intensity": 0, "raman_active": false, "kinetic_energy": "Cs 72%"}, {"frequency_cm-1": 122, "symmetry": "Eu (⊥ c)", "relative_intensity": 0, "raman_active": false, "kinetic_energy": "Hf 51%, O 45%"}, {"frequency_cm-1": 130, "symmetry": "Eg", "relative_intensity": null, "raman_active": true, "kinetic_energy": "O 67%, Hf 28%"}, {"frequency_cm-1": 141, "symmetry": "A2u (∥ c)", "relative_intensity": 0, "raman_active": false, "kinetic_energy": "O 95%", "motion": "turns PO₄ groups"}, {"frequency_cm-1": 147, "symmetry": "A2g", "relative_intensity": null, "raman_active": false, "kinetic_energy": "Hf 67%, O 22%"}, {"frequency_cm-1": 149, "symmetry": "Eu (⊥ c)", "relative_intensity": 0, "raman_active": false, "kinetic_energy": "O 61%, Hf 22%, P 15%"}, {"frequency_cm-1": 158, "symmetry": "A2u (∥ c)", "relative_intensity": 1, "raman_active": false, "kinetic_energy": "O 65%, P 24%", "motion": "shifts PO₄ groups"}, {"frequency_cm-1": 159, "symmetry": "Eg", "relative_intensity": null, "raman_active": true, "kinetic_energy": "O 52%, Hf 36%"}, {"frequency_cm-1": 167, "symmetry": "A1g", "relative_intensity": null, "raman_active": true, "kinetic_energy": "O 86%", "motion": "turns PO₄ groups"}, {"frequency_cm-1": 173, "symmetry": "Eg", "relative_intensity": null, "raman_active": true, "kinetic_energy": "O 81%, P 19%", "motion": "shifts PO₄ groups"}, {"frequency_cm-1": 182, "symmetry": "A1u", "relative_intensity": null, "raman_active": false, "kinetic_energy": "O 83%", "motion": "turns PO₄ groups"}, {"frequency_cm-1": 193, "symmetry": "A2g", "relative_intensity": null, "raman_active": false, "kinetic_energy": "O 80%", "motion": "shifts PO₄ groups"}, {"frequency_cm-1": 199, "symmetry": "Eu (⊥ c)", "relative_intensity": 7, "raman_active": false, "kinetic_energy": "O 74%, Hf 19%"}, {"frequency_cm-1": 205, "symmetry": "A1u", "relative_intensity": null, "raman_active": false, "kinetic_energy": "Hf 89%"}, {"frequency_cm-1": 207, "symmetry": "Eu (⊥ c)", "relative_intensity": 1, "raman_active": false, "kinetic_energy": "O 86%", "motion": "turns PO₄ groups"}, {"frequency_cm-1": 217, "symmetry": "Eu (⊥ c)", "relative_intensity": 3, "raman_active": false, "kinetic_energy": "O 71%, Hf 17%"}, {"frequency_cm-1": 226, "symmetry": "A2g", "relative_intensity": null, "raman_active": false, "kinetic_energy": "O 75%, P 16%"}, {"frequency_cm-1": 228, "symmetry": "A2u (∥ c)", "relative_intensity": 8, "raman_active": false, "kinetic_energy": "O 72%, Hf 23%"}, {"frequency_cm-1": 230, "symmetry": "Eg", "relative_intensity": null, "raman_active": true, "kinetic_energy": "O 65%, Hf 31%"}, {"frequency_cm-1": 271, "symmetry": "A1g", "relative_intensity": null, "raman_active": true, "kinetic_energy": "O 79%, Hf 17%"}, {"frequency_cm-1": 292, "symmetry": "A1u", "relative_intensity": null, "raman_active": false, "kinetic_energy": "O 89%"}, {"frequency_cm-1": 292, "symmetry": "Eu (⊥ c)", "relative_intensity": 11, "raman_active": false, "kinetic_energy": "O 79%"}, {"frequency_cm-1": 293, "symmetry": "Eg", "relative_intensity": null, "raman_active": true, "kinetic_energy": "O 86%"}, {"frequency_cm-1": 304, "symmetry": "Eu (⊥ c)", "relative_intensity": 4, "raman_active": false, "kinetic_energy": "O 84%", "motion": "shifts PO₄ groups"}, {"frequency_cm-1": 306, "symmetry": "A2u (∥ c)", "relative_intensity": 11, "raman_active": false, "kinetic_energy": "O 87%", "motion": "turns PO₄ groups"}, {"frequency_cm-1": 307, "symmetry": "Eg", "relative_intensity": null, "raman_active": true, "kinetic_energy": "O 79%", "motion": "shifts PO₄ groups"}, {"frequency_cm-1": 371, "symmetry": "A2g", "relative_intensity": null, "raman_active": false, "kinetic_energy": "O 81%, P 19%", "motion": "shifts PO₄ groups"}, {"frequency_cm-1": 381, "symmetry": "Eu (⊥ c)", "relative_intensity": 1, "raman_active": false, "kinetic_energy": "O 99%", "motion": "bends PO₄ groups"}, {"frequency_cm-1": 395, "symmetry": "Eg", "relative_intensity": null, "raman_active": true, "kinetic_energy": "O 98%", "motion": "bends PO₄ groups"}, {"frequency_cm-1": 422, "symmetry": "A1g", "relative_intensity": null, "raman_active": true, "kinetic_energy": "O 98%", "motion": "bends PO₄ groups"}, {"frequency_cm-1": 423, "symmetry": "A1u", "relative_intensity": null, "raman_active": false, "kinetic_energy": "O 96%", "motion": "bends PO₄ groups"}, {"frequency_cm-1": 424, "symmetry": "Eu (⊥ c)", "relative_intensity": 2, "raman_active": false, "kinetic_energy": "O 99%", "motion": "bends PO₄ groups"}, {"frequency_cm-1": 438, "symmetry": "Eg", "relative_intensity": null, "raman_active": true, "kinetic_energy": "O 99%", "motion": "bends PO₄ groups"}, {"frequency_cm-1": 447, "symmetry": "A1g", "relative_intensity": null, "raman_active": true, "kinetic_energy": "O 97%", "motion": "bends PO₄ groups"}, {"frequency_cm-1": 453, "symmetry": "A1u", "relative_intensity": null, "raman_active": false, "kinetic_energy": "O 95%", "motion": "bends PO₄ groups"}, {"frequency_cm-1": 551, "symmetry": "Eg", "relative_intensity": null, "raman_active": true, "kinetic_energy": "O 59%, P 41%", "motion": "bends PO₄ groups"}, {"frequency_cm-1": 553, "symmetry": "Eu (⊥ c)", "relative_intensity": 1, "raman_active": false, "kinetic_energy": "O 58%, P 40%", "motion": "bends PO₄ groups"}, {"frequency_cm-1": 556, "symmetry": "Eu (⊥ c)", "relative_intensity": 0, "raman_active": false, "kinetic_energy": "O 59%, P 41%", "motion": "bends PO₄ groups"}, {"frequency_cm-1": 556, "symmetry": "A2u (∥ c)", "relative_intensity": 1, "raman_active": false, "kinetic_energy": "O 55%, P 42%", "motion": "bends PO₄ groups"}, {"frequency_cm-1": 569, "symmetry": "A1u", "relative_intensity": null, "raman_active": false, "kinetic_energy": "O 60%, P 40%", "motion": "bends PO₄ groups"}, {"frequency_cm-1": 572, "symmetry": "A2g", "relative_intensity": null, "raman_active": false, "kinetic_energy": "O 61%, P 39%", "motion": "bends PO₄ groups"}, {"frequency_cm-1": 575, "symmetry": "A1g", "relative_intensity": null, "raman_active": true, "kinetic_energy": "O 66%, P 30%", "motion": "bends PO₄ groups"}, {"frequency_cm-1": 576, "symmetry": "Eg", "relative_intensity": null, "raman_active": true, "kinetic_energy": "O 64%, P 33%", "motion": "bends PO₄ groups"}, {"frequency_cm-1": 628, "symmetry": "A2u (∥ c)", "relative_intensity": 0, "raman_active": false, "kinetic_energy": "O 62%, P 38%", "motion": "bends PO₄ groups"}, {"frequency_cm-1": 630, "symmetry": "Eg", "relative_intensity": null, "raman_active": true, "kinetic_energy": "O 67%, P 32%", "motion": "bends PO₄ groups"}, {"frequency_cm-1": 630, "symmetry": "Eu (⊥ c)", "relative_intensity": 3, "raman_active": false, "kinetic_energy": "O 70%, P 28%", "motion": "bends PO₄ groups"}, {"frequency_cm-1": 641, "symmetry": "A2g", "relative_intensity": null, "raman_active": false, "kinetic_energy": "O 72%, P 26%", "motion": "bends PO₄ groups"}, {"frequency_cm-1": 1004, "symmetry": "Eu (⊥ c)", "relative_intensity": 100, "raman_active": false, "kinetic_energy": "O 62%, P 38%", "motion": "stretches P–O antisymmetrically"}, {"frequency_cm-1": 1013, "symmetry": "Eu (⊥ c)", "relative_intensity": 12, "raman_active": false, "kinetic_energy": "O 62%, P 38%", "motion": "stretches P–O antisymmetrically"}, {"frequency_cm-1": 1015, "symmetry": "A1g", "relative_intensity": null, "raman_active": true, "kinetic_energy": "O 60%, P 40%", "motion": "stretches P–O antisymmetrically"}, {"frequency_cm-1": 1016, "symmetry": "Eg", "relative_intensity": null, "raman_active": true, "kinetic_energy": "O 64%, P 36%", "motion": "stretches P–O antisymmetrically"}, {"frequency_cm-1": 1021, "symmetry": "Eg", "relative_intensity": null, "raman_active": true, "kinetic_energy": "O 62%, P 38%", "motion": "stretches P–O antisymmetrically"}, {"frequency_cm-1": 1028, "symmetry": "A2g", "relative_intensity": null, "raman_active": false, "kinetic_energy": "O 60%, P 40%", "motion": "stretches P–O antisymmetrically"}, {"frequency_cm-1": 1031, "symmetry": "A2u (∥ c)", "relative_intensity": 54, "raman_active": false, "kinetic_energy": "O 60%, P 40%", "motion": "stretches P–O antisymmetrically"}, {"frequency_cm-1": 1034, "symmetry": "Eg", "relative_intensity": null, "raman_active": true, "kinetic_energy": "O 75%, P 24%", "motion": "stretches P–O"}, {"frequency_cm-1": 1046, "symmetry": "Eu (⊥ c)", "relative_intensity": 1, "raman_active": false, "kinetic_energy": "O 69%, P 31%", "motion": "stretches P–O antisymmetrically"}, {"frequency_cm-1": 1050, "symmetry": "A1u", "relative_intensity": null, "raman_active": false, "kinetic_energy": "O 99%", "motion": "stretches P–O symmetrically"}, {"frequency_cm-1": 1053, "symmetry": "Eu (⊥ c)", "relative_intensity": 0, "raman_active": false, "kinetic_energy": "O 92%", "motion": "stretches P–O"}, {"frequency_cm-1": 1055, "symmetry": "Eg", "relative_intensity": null, "raman_active": true, "kinetic_energy": "O 84%, P 16%", "motion": "stretches P–O"}, {"frequency_cm-1": 1081, "symmetry": "A1g", "relative_intensity": null, "raman_active": true, "kinetic_energy": "O 99%", "motion": "stretches P–O symmetrically"}, {"frequency_cm-1": 1186, "symmetry": "A2u (∥ c)", "relative_intensity": 2, "raman_active": false, "kinetic_energy": "O 69%, P 31%", "motion": "stretches P–O antisymmetrically"}, {"frequency_cm-1": 1197, "symmetry": "A1u", "relative_intensity": null, "raman_active": false, "kinetic_energy": "O 67%, P 33%", "motion": "stretches P–O antisymmetrically"}, {"frequency_cm-1": 1227, "symmetry": "A2g", "relative_intensity": null, "raman_active": false, "kinetic_energy": "O 65%, P 35%", "motion": "stretches P–O antisymmetrically"}]}, "structure": {"cell": {"a": 8.573, "c": 24.964}, "sites": [["Cs", "6b", 0, 0, 0], ["Hf", "12c", 0, 0, 0.1532], ["P", "18e", 0.2823, 0, 0.25], ["O", "36f", 0.0261, 0.2044, 0.8963], ["O", "36f", 0.0682, 0.2177, 0.203]], "relaxed_in": "r²SCAN", "starting_structure": "a calculated one from the Materials Cloud three-dimensional crystals database, as copied in the data set Massive Atomic Diversity"}, "ground_state": {"method": "r²SCAN", "program": "dft", "energy_above_hull_meV_per_atom": 0, "magnetic_order": "none"}, "notes_on_the_results": {"notes": ["The Born charges, as means over directions and each element's atoms, are 1.38 for Cs, 5.49 for Hf, 4.26 for P and −2.10 for O. A line's dipole needn't follow from the mean Born charges, since their principal values run from −4.12 to −1.07 for O."]}, "run_times": {"this_property": ["r²SCAN DFPT Γ-point phonons, permittivity and Born charges with their ground state (36 atoms, 25 k-points, further k-points of its own for the field's response): 2.3 min on 16 vCPUs (Intel Xeon)."]}}